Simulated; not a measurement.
{"formula": "K4Au2SbP", "space_group": "Amm2", "property": "effective masses", "method": {"name": "r²SCAN+rVV10 without spin–orbit coupling or phonons, as the bare bands' conductivity masses, averaged over each edge's carriers at 300 K", "program": "The DFT code and BoltzTraP2 26.3.1", "known_error": "In our tests against HSE06 with spin–orbit coupling, r²SCAN's mean masses were 8% off for the electrons of 12 semiconductors and 13% off for the holes of nine, which were mostly too light."}, "notes": ["A carrier's mass is the harmonic mean over directions.", "The distance to the next band is the least at one k-point, among the states within 0.1 eV of the edge.", "Spin–orbit coupling on its heavy atoms can change the masses markedly.", "Coordinates of k are in the reciprocal axes of the conventional cell.", "The remaining notes are on the crystal's structure and ground state.", "Without spin–orbit coupling, a narrow gap in r²SCAN+rVV10 of a compound of Sb, Te, Hg or Tl can be too wide as well as too narrow."], "values": {"electron_mass_mₑ": 0.34, "electron_masses_by_direction_mₑ": {"along a": 0.17, "along b": 0.66, "along c": 0.77}, "electron_density_of_states_mass_mₑ": 0.42, "effective_density_of_conduction_states_at_300_K_per_cm3": 6.9e+18, "conduction_bottom_at": "Γ", "distance_to_the_next_conduction_band_eV": 0.53, "hole_mass_mₑ": 2.0, "hole_masses_by_direction_mₑ": {"along a": 1.6, "along c": 1.6, "along b": 3.7}, "hole_density_of_states_mass_mₑ": 2.2, "effective_density_of_valence_states_at_300_K_per_cm3": 8.1e+19, "valence_top_at": "zone-boundary point k = (0, 1, 0)", "distance_to_the_next_valence_band_eV": 0.66}, "structure": {"cell": {"a": 6.347, "b": 10.052, "c": 7.595}, "sites": [["K", "4d", 0, 0.1654, 0], ["K", "4e", 0.5, 0.1764, 0.3121], ["Au", "4c", 0.2657, 0, 0.6799], ["Sb", "2a", 0, 0, 0.4089], ["P", "2b", 0.5, 0, 0.9266]], "relaxed_in": "r²SCAN+rVV10", "starting_structure": "a calculated one from the Open Quantum Materials Database"}, "ground_state": {"method": "r²SCAN+rVV10", "program": "dft", "energy_above_hull_meV_per_atom": 7, "magnetic_order": "none"}, "run_times": {"this_property": ["r²SCAN+rVV10 single point with band energies (8 atoms, 36 k-points, bands at 48 k-points): 14 s on 4 vCPUs (AMD EPYC).", "r²SCAN+rVV10 single point with band energies, 5 runs (8 atoms, 36 k-points): from 8 s (bands at 254 k-points) to 16 s (bands at 283 k-points) on 16 vCPUs (AMD EPYC), summing to 58 s.", "BoltzTraP2, band interpolation and Boltzmann transport (8 atoms, 3 bands, 801 irreducible k-points): 23 s on 4 vCPUs (AMD EPYC).", "Together these used 18 vCPU-minutes."]}}